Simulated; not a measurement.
{"formula": "CaFe4Sb12", "space_group": "Im-3", "property": "the elastic constants, and the bulk, shear and Young's moduli, in a hybrid", "method": {"name": "small strains in a hybrid, starting from the crystal as relaxed in HSEsol", "program": "dft", "run_in": "HSEsol", "by_quantity": ["elastic constant C₁₁, elastic constant C₁₂, elastic constant C₁₃, elastic constant C₃₃, elastic constant C₄₄, elastic constant C₆₆, isotropic Poisson's ratio, isotropic shear modulus, isotropic Young's modulus: HSEsol; perhaps far from converged in the k-mesh"], "in_general": "The crystal is strained slightly along each independent direction, in the hybrid that relaxed it and its own magnetic order. Each cell's atoms are relaxed on a coarse k-mesh, and r²SCAN's change of stress on a fine one corrects for that, except in a magnetic or correlated insulator, or where a strain nearly closes r²SCAN's gap. The moduli are Hill's means at 0 K. The DFT code relaxes the crystal and each strained cell's atoms, and gives the stresses. Our own scripts combine them and fit the constants.", "caveats": ["A hybrid's shear constants of a metal may be far from converged on this k-mesh, and any instability may be the mesh's. In one test in PBE0, C₁₁ − C₁₂ ran from −29 to +86 GPa over five meshes.", "Those differ slightly, which adds to the error of any difference between the runs, and can by itself fail a check."]}, "caution": "Some of these results are doubtful; see the notes after them.", "values": {"bulk_modulus_in_GPa": 69, "shear_modulus_in_GPa": 56, "Young's_modulus_in_GPa": 132}, "structure": {"cell": {"a": 9.13}, "sites": [["Ca", "2a", 0, 0, 0], ["Fe", "8c", 0.25, 0.25, 0.25], ["Sb", "24g", 0, 0.1579, 0.3384]], "relaxed_in": "HSEsol", "starting_structure": "a calculated one from the Materials Project"}, "notes_on_the_results": {"notes": ["The DFT code strained the relaxed crystal in HSEsol. Its largest moment is 1.91 μB. Its stresses are corrected for a coarse k-mesh by runs of r²SCAN. r²SCAN has next to no gap there, so that correction is rough. In our tests of HSE06 on six metals, a third fewer k-points along each axis of the coarse mesh moved the bulk modulus by up to 1% and the shear modulus by up to 17%. None of the six had moments, and a magnet's moduli may move more. HSE06 is poor for d metals. In a magnetic alloy or element, HSEsol has several states of the d orbitals, and one of lower symmetry may lie below this one. In our tests in HSE06 one did in four of eight such metals, by 0.04 to 0.21 eV per atom.", "Elastic constants in GPa (atoms relaxed under strains of about 2%): C₁₁ = 174, C₁₂ = 16.9, C₄₄ = 44.3.", "A polycrystal, by Hill's mean: bulk modulus 69.2 GPa, shear modulus 55.8 GPa, Young's modulus 132 GPa, Poisson's ratio 0.18.", "Held at HSEsol's lattice and not its own, and with its atoms relaxed, r²SCAN gives a bulk modulus of 83.0 GPa and a shear modulus of 57.0 GPa."], "on_the_method": {"caveats": ["The DFT code strained the relaxed crystal in HSEsol. Its largest moment is 1.91 μB. Its stresses are corrected for a coarse k-mesh by runs of r²SCAN.", "r²SCAN has next to no gap there, so that correction is rough. In our tests of HSE06 on six metals, a third fewer k-points along each axis of the coarse mesh moved the bulk modulus by up to 1% and the shear modulus by up to 17%.", "None of the six had moments, and a magnet's moduli may move more. HSE06 is poor for d metals. In a magnetic alloy or element, HSEsol has several states of the d orbitals, and one of lower symmetry may lie below this one. In our tests in HSE06 one did in four of eight such metals, by 0.04 to 0.21 eV per atom."]}}, "run_times": {"this_calculation": ["r²SCAN relaxation in a fixed cell for the elastic constants, 2 runs (34 atoms, 6×6×6 k-mesh, spin-polarised): 4.5 min (5 steps) and 75 min (7 steps) on 16 vCPUs (AMD EPYC).", "r²SCAN relaxation in a fixed cell for the elastic constants (34 atoms, 6×6×6 k-mesh, spin-polarised, 5 steps): 18 min on 32 vCPUs (Intel Xeon).", "HSEsol relaxation in a fixed cell for the elastic constants, 3 runs (34 atoms, 2×2×2 k-mesh, spin-polarised): from 16 min (3 steps) to 93 min (5 steps) on 32 vCPUs (AMD EPYC), summing to 3.2 h.", "r²SCAN single point for the elastic constants, 3 runs (34 atoms, 2×2×2 k-mesh, spin-polarised): 26 to 53 s each on 4 vCPUs (AMD EPYC), summing to 2.0 min.", "r²SCAN single point for the elastic constants, 2 runs (34 atoms, 6×6×6 k-mesh, spin-polarised): 2.3 to 24 min each on 16 vCPUs.", "r²SCAN single point for the elastic constants (34 atoms, 6×6×6 k-mesh, spin-polarised): 2.7 min on 32 vCPUs (AMD EPYC).", "Together these used 141 vCPU-hours."]}}